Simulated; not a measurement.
{"material": "amorphous SiO₂/largely crystalline HfO₂ with an oxide layer of 75% Nb and 25% Te", "family": "dipole layers between amorphous silica and largely crystalline hafnia", "design": {"dopant": "Te", "codopant": "Nb", "share": 75}, "added_cations_1e14_per_cm2": {"Nb": 5.44, "Te": 1.81}, "method": "Learned potentials made this structure. NEP89 quenched the two films, and PET-MAD relaxed them, and then, with every mass set to 25 u, melted the middle of the stack at 5000 K, held it at 3200 K for 4.5 ps, cooled it to 1400 K in 9 ps and then to 100 K, and relaxed it. r²SCAN at 500 eV (PAW, Γ point, dipole correction) then relaxed it for up to 12 steps, towards 0.12 eV/Å. Atoms tagged 0 stayed where the potentials put them, and those tagged 2 moved as one body. The undoped stacks' and crystalline oxides' values were calculated beforehand in the DFT code, with the same PAW files. A threshold shift is the vacuum step of a blank, which is the same stack with a layer of HfO₂, less this stack's.", "check_against_measurements": "This method missed its check: for six elements, differences between mean shifts were 0.32 V off, where 0.25 was allowed and predicting no change gives 0.44. That supports a large change's direction, and not its size. The other quantities are unchecked. No measured shift was compared for Nb. No measured shift was compared for Te.", "limits": "There is no silicon channel, gate metal or fixed charge, and the layer was put at the interface by hand. The potentials have no explicit long-range electrostatics. PET-MAD's energies favour large dipoles more than r²SCAN's do, so it probably exaggerates differences between layers. The slab's free faces can set its gap. The melt's height is fixed by an assumed volume for each oxide, which the added thickness mostly repeats.", "note": "This is one small glass. Its step scatters from glass to glass by 0.6 to 1.2 V, depending on the layer, so only the mean of many is a prediction. A state's shares are as the DFT code divides it among the atoms, and another division would give other shares.", "zero_of_the_shifts": "The blank only adds HfO₂ to HfO₂, which should shift nothing, yet its vacuum step lies 0.26 ± 0.05 V from that of the stack with no layer, for an unknown cause. So the zero of these shifts is unsure by about that much, and those from the blank were mostly more negative than the measured ones.", "threshold_shift_of_all_cells_V": {"mean": -0.487, "standard_error": 0.064, "cells": 126, "mean_from_the_stack_with_no_layer": -0.21}, "r2SCAN": {"vacuum_step_hafnia_less_silica_eV": -0.573, "slab_gap_eV": 3.268, "highest_filled_state_shares": {"O": 0.96, "Si": 0.0, "Hf": 0.03, "Te": 0.0, "Nb": 0.0}, "lowest_empty_state_shares": {"O": 0.35, "Si": 0.02, "Hf": 0.01, "Te": 0.11, "Nb": 0.52}, "threshold_shift_V": -1.43, "largest_force_left_eV_per_angstrom": 0.248, "dopants": {"Nb": {"effective_coordination_number": 4.67, "oxygen_bond_angstrom": 1.909, "share_of_its_oxygens_on_Si": 0.26, "share_of_its_oxygens_on_Hf": 0.56}, "Te": {"effective_coordination_number": 3.54, "oxygen_bond_angstrom": 1.958, "share_of_its_oxygens_on_Si": 0.5, "share_of_its_oxygens_on_Hf": 0.12}}, "Si_O_Si_bridges": 40, "oxygens_on_one_Si": 16, "O_O_bonds": 0}, "structure_from_the_learned_potentials": {"cell_angstrom": [10.5, 10.5, 31.0], "elements": "O O Si O Si Si Si O O O O Si O O O O O O O Si O Si O Si O Si Si O O Si O Si O O O O O Si O O Si O Si Si O O Si O O O O Si Si O O O Si O Si O O O O O O O O Si O Si Si O Hf O O Hf O Hf O O Hf O Hf O O O O O Hf Hf O O Hf O O O O Hf O O Hf O O O O O O O Hf Hf O O O O Hf O Hf O Hf Hf O O Hf Hf Hf O O Hf O O Hf O Hf O O O O Hf O Hf O O O O O Te Nb O O Nb O O O O Nb Nb O O Te O O O Nb O O O O O Nb O O", "tags": "011100011011011010010101011011011011110001000101111110110001100010011101221111111222212112211211212112111122122121222221122211212222211122112121111111111111111111111111111", "positions_angstrom": [[1.367, 3.552, 9.423], [0.495, 4.566, 11.573], [6.809, 4.988, 9.942], [2.917, 1.778, 14.439], [2.68, 0.043, 7.628], [1.785, 3.06, 7.927], [7.221, 2.867, 6.312], [0.542, 3.574, 15.649], [8.866, 3.743, 13.904], [1.906, 1.447, 7.86], [6.448, 0.094, 11.531], [3.092, 5.448, 12.705], [5.672, 4.278, 9.015], [1.038, 9.089, 12.227], [4.503, 6.183, 12.994], [3.459, 10.0, 8.974], [2.626, 4.596, 13.986], [0.466, 3.497, 7.002], [2.461, 7.602, 8.954], [6.506, 8.839, 14.128], [6.526, 1.433, 5.911], [7.657, 1.109, 17.39], [8.234, 2.994, 7.664], [7.835, 10.378, 10.736], [9.153, 5.465, 6.934], [8.758, 8.987, 16.05], [6.094, 0.992, 12.816], [6.089, 9.77, 7.145], [8.54, 1.334, 10.565], [2.666, 9.09, 12.298], [8.081, 5.749, 9.253], [10.402, 8.755, 11.13], [2.116, 2.4, 11.862], [5.876, 3.805, 6.525], [7.042, 3.58, 19.839], [10.274, 7.133, 11.029], [3.094, 0.121, 12.309], [1.798, 3.733, 10.985], [10.291, 7.312, 8.247], [7.688, 7.738, 7.722], [4.943, 3.433, 7.836], [6.022, 10.412, 14.039], [8.811, 6.591, 8.055], [9.366, 3.856, 6.782], [3.839, 0.305, 6.48], [3.576, 8.412, 11.116], [5.399, 0.698, 6.877], [3.128, 4.636, 11.283], [7.115, 5.745, 13.193], [6.05, 6.104, 10.851], [8.119, 10.437, 16.347], [0.387, 6.111, 12.121], [5.982, 6.55, 12.396], [5.242, 8.067, 8.935], [7.377, 3.829, 10.969], [6.776, 10.124, 20.258], [3.756, 8.474, 9.506], [8.5, 3.417, 5.392], [6.584, 8.789, 8.312], [3.134, 8.502, 13.732], [9.917, 6.233, 13.379], [1.533, 9.385, 7.332], [3.312, 3.668, 7.625], [7.314, 9.8, 9.361], [4.796, 1.944, 12.642], [0.505, 9.265, 9.724], [5.182, 1.82, 8.067], [9.186, 6.534, 17.396], [7.394, 1.957, 13.041], [3.186, 1.62, 12.855], [1.046, 8.33, 8.51], [1.909, 6.553, 12.469], [8.396, 9.646, 24.073], [4.898, 0.582, 25.6], [6.068, 0.928, 17.771], [1.369, 8.164, 17.264], [1.298, 9.417, 22.037], [8.179, 5.17, 20.192], [1.328, 4.15, 21.94], [5.076, 4.085, 21.994], [4.921, 0.182, 19.425], [10.144, 5.514, 23.792], [1.392, 4.395, 24.077], [3.146, 0.258, 23.789], [3.144, 5.506, 23.782], [3.046, 10.192, 20.126], [10.146, 0.264, 23.781], [6.931, 6.681, 20.389], [10.011, 3.472, 17.528], [6.646, 6.982, 25.174], [1.394, 0.58, 25.602], [0.0, 0.971, 20.457], [1.21, 5.664, 19.666], [1.392, 3.022, 25.551], [1.181, 9.742, 18.377], [0.677, 1.925, 17.887], [4.891, 3.024, 25.555], [3.256, 3.404, 21.403], [3.144, 2.98, 23.595], [3.216, 8.828, 16.512], [4.428, 6.525, 19.471], [8.393, 5.834, 25.608], [9.899, 6.218, 20.73], [8.509, 0.77, 18.726], [2.655, 6.976, 18.584], [8.603, 5.251, 18.181], [10.145, 8.237, 23.595], [6.645, 8.235, 23.591], [6.565, 2.692, 21.466], [10.146, 6.984, 25.18], [4.895, 5.833, 25.597], [4.891, 1.795, 20.726], [10.146, 2.988, 23.594], [8.499, 4.115, 21.945], [3.146, 6.979, 25.17], [3.145, 8.232, 23.586], [10.147, 1.73, 25.175], [6.647, 0.263, 23.784], [6.646, 1.728, 25.179], [10.242, 2.791, 21.411], [4.86, 9.581, 22.011], [8.396, 0.581, 25.601], [1.395, 9.646, 24.073], [3.146, 1.729, 25.179], [10.345, 8.019, 21.509], [2.031, 2.184, 20.492], [8.395, 8.276, 25.547], [3.1, 8.646, 21.442], [4.894, 8.274, 25.544], [8.397, 3.022, 25.549], [4.895, 4.391, 24.076], [6.646, 5.51, 23.785], [8.396, 4.398, 24.079], [4.992, 8.538, 19.431], [8.048, 8.603, 14.596], [8.366, 9.118, 21.961], [1.398, 8.274, 25.546], [4.897, 9.645, 24.073], [1.266, 4.748, 17.733], [6.354, 8.363, 21.329], [1.397, 5.833, 25.603], [3.12, 4.899, 20.064], [6.64, 2.984, 23.598], [4.499, 7.064, 21.397], [9.736, 8.997, 19.917], [8.657, 2.767, 11.883], [8.546, 5.394, 14.411], [8.95, 9.409, 11.437], [3.348, 3.368, 16.598], [3.682, 7.617, 15.268], [0.04, 6.948, 18.218], [9.614, 5.798, 16.004], [8.247, 7.825, 17.124], [7.058, 5.294, 15.795], [5.543, 4.62, 16.511], [8.741, 0.009, 20.395], [5.609, 2.8, 15.801], [10.358, 8.83, 16.051], [4.089, 1.614, 16.153], [5.539, 8.095, 15.188], [8.29, 2.553, 16.977], [10.154, 3.841, 19.67], [1.991, 4.606, 15.905], [6.263, 8.121, 12.677], [1.948, 6.649, 15.75], [8.381, 1.57, 21.599], [4.27, 5.75, 15.788], [3.443, 1.147, 18.117], [1.662, 0.884, 19.095], [1.679, 7.19, 20.965], [5.432, 5.217, 18.244]]}, "structure_after_r2SCAN": {"cell_angstrom": [10.5, 10.5, 31.0], "elements": "O O Si O Si Si Si O O O O Si O O O O O O O Si O Si O Si O Si Si O O Si O Si O O O O O Si O O Si O Si Si O O Si O O O O Si Si O O O Si O Si O O O O O O O O Si O Si Si O Hf O O Hf O Hf O O Hf O Hf O O O O O Hf Hf O O Hf O O O O Hf O O Hf O O O O O O O Hf Hf O O O O Hf O Hf O Hf Hf O O Hf Hf Hf O O Hf O O Hf O Hf O O O O Hf O Hf O O O O O Te Nb O O Nb O O O O Nb Nb O O Te O O O Nb O O O O O Nb O O", "tags": "011100011011011010010101011011011011110001000101111110110001100010011101221111111222212112211211212112111122122121222221122211212222211122112121111111111111111111111111111", "positions_angstrom": [[1.367, 3.552, 9.423], [0.442, 4.605, 11.527], [6.8, 5.01, 9.963], [2.765, 1.849, 14.452], [2.68, 0.043, 7.628], [1.785, 3.06, 7.927], [7.221, 2.867, 6.312], [0.397, 3.74, 15.776], [8.788, 3.782, 13.951], [1.906, 1.447, 7.86], [6.389, 0.145, 11.517], [3.038, 5.489, 12.719], [5.672, 4.278, 9.015], [1.013, 9.121, 12.225], [4.48, 6.172, 12.982], [3.459, 10.0, 8.974], [2.506, 4.743, 14.041], [0.466, 3.497, 7.002], [2.461, 7.602, 8.954], [6.434, 8.901, 14.146], [6.526, 1.433, 5.911], [7.715, 1.22, 17.543], [8.234, 2.994, 7.664], [7.79, 10.438, 10.736], [9.153, 5.465, 6.934], [8.71, 9.168, 16.069], [5.983, 1.031, 12.804], [6.089, 9.77, 7.145], [8.466, 1.407, 10.584], [2.642, 9.117, 12.3], [8.081, 5.749, 9.253], [10.368, 8.8, 11.138], [2.014, 2.398, 11.866], [5.876, 3.805, 6.525], [6.979, 3.799, 20.011], [10.179, 7.181, 11.058], [3.061, 0.146, 12.334], [1.748, 3.738, 11.002], [10.291, 7.312, 8.247], [7.688, 7.738, 7.722], [4.943, 3.433, 7.836], [5.912, 10.454, 14.021], [8.811, 6.591, 8.055], [9.366, 3.856, 6.782], [3.839, 0.305, 6.48], [3.561, 8.45, 11.111], [5.399, 0.698, 6.877], [3.086, 4.613, 11.335], [7.101, 5.814, 13.235], [6.055, 6.142, 10.862], [8.167, 10.644, 16.405], [0.343, 6.139, 12.106], [5.956, 6.585, 12.418], [5.242, 8.067, 8.935], [7.383, 3.889, 11.007], [6.84, 10.081, 20.34], [3.756, 8.474, 9.506], [8.5, 3.417, 5.392], [6.584, 8.789, 8.312], [3.104, 8.474, 13.708], [9.937, 6.204, 13.413], [1.533, 9.385, 7.332], [3.312, 3.668, 7.625], [7.314, 9.8, 9.361], [4.694, 1.992, 12.652], [0.505, 9.265, 9.724], [5.182, 1.82, 8.067], [9.122, 6.754, 17.431], [7.271, 2.014, 13.048], [3.082, 1.65, 12.905], [1.046, 8.33, 8.51], [1.88, 6.593, 12.372], [8.309, 9.777, 24.304], [4.811, 0.713, 25.831], [6.165, 0.944, 17.935], [1.329, 8.43, 17.282], [1.234, 9.597, 22.272], [8.13, 5.372, 20.286], [1.188, 4.208, 22.165], [4.946, 4.203, 22.179], [4.952, 0.288, 19.485], [10.056, 5.645, 24.023], [1.304, 4.526, 24.308], [3.059, 0.389, 24.02], [3.057, 5.636, 24.013], [3.0, 10.362, 20.289], [10.059, 0.394, 24.012], [6.889, 6.845, 20.602], [10.014, 3.593, 17.742], [6.559, 7.112, 25.405], [1.307, 0.711, 25.833], [0.094, 1.301, 20.73], [1.122, 6.014, 19.677], [1.304, 3.153, 25.782], [1.261, 10.017, 18.369], [0.71, 2.12, 18.12], [4.804, 3.155, 25.786], [3.081, 3.762, 21.588], [3.056, 3.111, 23.826], [3.179, 9.002, 16.465], [4.327, 6.762, 19.59], [8.306, 5.965, 25.839], [9.854, 6.456, 20.815], [8.592, 0.878, 18.885], [2.57, 7.234, 18.644], [8.566, 5.501, 18.281], [10.057, 8.368, 23.826], [6.558, 8.366, 23.822], [6.494, 2.909, 21.651], [10.058, 7.115, 25.41], [4.808, 5.963, 25.828], [5.221, 1.697, 20.854], [10.059, 3.118, 23.825], [8.406, 4.33, 22.131], [3.059, 7.11, 25.401], [3.058, 8.362, 23.817], [10.059, 1.861, 25.406], [6.56, 0.394, 24.014], [6.559, 1.859, 25.41], [10.008, 3.065, 21.663], [4.821, 9.716, 22.224], [8.309, 0.712, 25.832], [1.308, 9.776, 24.304], [3.058, 1.86, 25.41], [10.295, 8.2, 21.737], [2.495, 2.43, 20.373], [8.307, 8.407, 25.778], [3.033, 8.858, 21.666], [4.807, 8.404, 25.775], [8.31, 3.153, 25.78], [4.807, 4.522, 24.307], [6.559, 5.641, 24.016], [8.308, 4.528, 24.31], [4.938, 8.694, 19.535], [7.984, 8.786, 14.624], [8.338, 9.258, 22.165], [1.31, 8.405, 25.776], [4.809, 9.776, 24.304], [1.172, 4.965, 17.822], [6.301, 8.49, 21.563], [1.31, 5.964, 25.834], [2.96, 5.224, 20.232], [6.553, 3.114, 23.829], [4.425, 7.262, 21.533], [9.878, 9.305, 20.173], [8.594, 2.792, 11.964], [8.514, 5.456, 14.466], [8.934, 9.497, 11.43], [3.131, 3.446, 16.64], [3.623, 7.697, 15.312], [-0.035, 7.235, 18.241], [9.53, 6.04, 16.025], [8.169, 8.037, 17.157], [7.029, 5.368, 15.863], [5.524, 4.796, 16.68], [8.666, 0.161, 20.586], [5.51, 2.939, 16.238], [10.309, 8.998, 16.055], [3.967, 1.724, 16.314], [5.502, 8.125, 15.211], [8.295, 2.695, 17.186], [10.049, 4.027, 19.85], [1.873, 4.74, 15.961], [6.218, 8.16, 12.698], [1.902, 6.794, 15.84], [8.306, 1.724, 21.748], [4.207, 5.829, 15.878], [3.516, 1.261, 18.172], [1.565, 1.046, 19.424], [1.622, 7.446, 21.071], [5.382, 5.493, 18.382]]}, "run_times": ["melt and quench of 2 cells with the learned potential PET-MAD, 64 runs (171 atoms): 3,088 to 7,959 s each on 4 vCPUs (AMD EPYC, Intel Xeon).", "r²SCAN relaxation, 128 runs (171 atoms): 127 to 1,144 s each on 16 vCPUs (AMD EPYC, Intel Xeon).", "HSE06 single point, 4 runs (171 atoms): 452 to 833 s each on 16 vCPUs (AMD EPYC, Intel Xeon)."]}